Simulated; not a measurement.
{"formula": "TaNTe", "space_group": "R-3m", "property": "one free layer's structure and bands, and the energy to peel it off the crystal", "method": {"name": "r²SCAN+rVV10", "program": "dft", "known_error": "In our tests its exfoliation energies lay within the wide scatter of measurements for three crystals and 35% under the one measurement for a fourth, and of gapless layers only graphene has been compared, whose work function it put 0.3 eV too low."}, "notes": ["The layer's values leave out spin–orbit coupling.", "The shortest contact between the crystal's layers is Te–Te.", "The layer was relaxed with about 14 Å of vacuum between its images, keeping its symmetry, and wasn't tested for distortions or unstable vibrations. Its cell is converged to about 0.3% by its stress, with any steps made between relaxations in fixed cells.", "The space group and the ground state are the bulk crystal's, as are the sizes of the errors in the later notes, though their warnings about the method hold for the layer too."], "caution": "Some of these results are doubtful; see the notes after them.", "structure": {"free_layer": {"layer_group_in_its_standard_setting": "p-3m1", "cell": {"a": 3.531, "b": 3.531, "gamma": 120.0}, "columns": ["element", "x", "y", "height_Å"], "atoms": [["Ta", 0.6667, 0.3333, -1.302], ["Ta", 0.3333, 0.6667, 1.302], ["N", 0.3333, 0.6667, -0.839], ["N", 0.6667, 0.3333, 0.839], ["Te", 0.0, 0.0, -3.351], ["Te", 0.0, 0.0, 3.351]], "relaxed_in": "r²SCAN+rVV10"}, "bulk_crystal": {"cell": {"a": 3.531, "c": 31.189}, "sites": [["Ta", "6c", 0, 0, 0.1249], ["N", "6c", 0, 0, 0.1935], ["Te", "6c", 0, 0, 0.3925]], "relaxed_in": "r²SCAN+rVV10", "starting_structure": "a calculated one from the Alexandria database"}}, "values": {"exfoliation_energy_meV_per_Å2": 21.0, "exfoliation_energy_meV_per_atom": 38, "exfoliation_energy_from_a_better_stacking_meV_per_Å2": 21.6, "layer_band_gap_eV": 0.0, "layer_states_at_fermi_level_per_eV_per_atom": 0.27, "layer_band_overlap_eV": 0.65, "layer_work_function_eV": 4.76, "layer_magnetic_order": "none", "layer_thickness_between_outermost_nuclei_Å": 6.7, "layer_strain_when_freed_percent": 0.0, "layer_spacing_in_the_crystal_Å": 10.4, "shortest_contact_between_layers_Å": 4.22}, "ground_state": {"method": "r²SCAN+rVV10", "program": "dft", "energy_above_hull_meV_per_atom": 49, "magnetic_order": "none"}, "notes_on_the_results": {"notes": ["By an estimate from runs of rigid layers, the crystal would gain 0.6 meV/Å² by sliding its layers to another stacking.", "The layer's bands overlap only slightly, and the method makes gaps too narrow, so the real layer may have one."]}, "run_times": {"this_property": ["r²SCAN+rVV10 single point, 5 runs (6 atoms, 1,792 k-points): 12 to 19 s each on 16 vCPUs (AMD EPYC), summing to 74 s.", "r²SCAN+rVV10 single point, 4 runs (6 atoms, 256 k-points, cell with vacuum): from 10 s to 18 s (spin-polarised) on 4 vCPUs (AMD EPYC), summing to 58 s.", "r²SCAN+rVV10 relaxation in a fixed cell, 2 runs (6 atoms, 256 k-points, cell with vacuum): 7 s (5 steps) and 8 s (3 steps) on 16 vCPUs (AMD EPYC).", "r²SCAN+rVV10 single point with band energies, 2 runs (6 atoms, 256 k-points, cell with vacuum): 8 s (bands at 122 k-points) and 14 s (bands at 351 k-points) on 16 vCPUs (AMD EPYC).", "r²SCAN+rVV10 single point with band energies (6 atoms, 256 k-points, bands at 32 k-points, cell with vacuum): 16 s on 4 vCPUs (AMD EPYC).", "Together these used 35 vCPU-minutes."]}}